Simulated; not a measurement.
{"formula": "InAl3As4", "space_group": "P-43m", "property": "doping limits", "method": {"name": "r²SCAN supercells of the charged native defects, at one k-point, corrected for their size, and set against HSE06's band edges, with the energies of some that come near setting a limit from a larger supercell of 96 atoms", "program": "VASP 6.6.1, with our DFT code for the band edges and the permittivity, and pydefect 0.10.1 for the correction", "known_error": "Where two crystals' limits differed by 0.75 eV or more, the one with the lower value had reached the higher measured carrier density in 26 of 26 p-type pairs, mostly against three oxides, and 36 of 47 n-type ones, and in wide gaps the limits can be too hopeful by 0.7 eV or more."}, "notes": ["The limits are from vacancies of In, Al and As; interstitial In, Al and As; the antisites As on Al, As on In, Al on As, In on As and In on Al. Net charges are in brackets, with any spin. With its electrons paired, each is taken at its usual charges, or, if it has none, at growing charges of both signs, up to one that is too great for it, and beyond 4 only as far as its ions' full charges lead. Unpaired electrons are tried where one of those states has a level for them. A listed state needn't be the defect's stable one anywhere in the gap, and at a high charge may include carriers that the host traps beside it. The supercell has 48 atoms, and its images lie 10.0 Å apart. There, at one mean-value k-point, away from Γ, VASP relaxed 74 defect structures with PBEsol, and then, with r²SCAN, each defect's best at each charge that it held. A relaxation stops, often at its first step in the second functional, once it is predicted to gain under 4 meV more in the first or 8 meV in the second, and that gain is counted. One that runs out of steps may have up to 50 meV left. The size correction (after Kumagai and Oba) uses a static permittivity of 11.2.", "A limit is the Fermi level at which the first of these native defects costs nothing, and says nothing of whether a dopant dissolves or is shallow.", "The remaining notes are on the crystal's structure and ground state.", "The gap in r²SCAN is typically 20 to 30% too narrow, by our tests."], "caution": "Some of these results are doubtful; see the notes after them.", "values": {"host_band_gap_eV": 2.18, "p_type_limit_above_valence_band_eV": -0.26, "n_type_limit_below_conduction_band_eV": -0.09, "growth_for_these_limits": "the best for each doping"}, "structure": {"cell": {"a": 5.78}, "sites": [["In", "1a", 0, 0, 0], ["Al", "3c", 0, 0.5, 0.5], ["As", "4e", 0.2606, 0.2606, 0.2606]], "relaxed_in": "r²SCAN", "starting_structure": "an ordered model of a disordered alloy, made by putting other elements into a structure from the Materials Project or the Crystallography Open Database and relaxing it with the learned potential PET-OMat"}, "ground_state": {"method": "r²SCAN", "program": "our DFT code", "energy_above_hull_meV_per_atom": 11, "magnetic_order": "none"}, "notes_on_the_results": {"notes": ["Aligned by the mean electrostatic potential, HSE06's valence-band top lies 0.21 eV below r²SCAN's, and its conduction-band bottom 0.08 eV above r²SCAN's, whose gap is 1.88 eV with the supercell's settings. The chemical potentials are bounded by the crystal's competing phases, calculated in our DFT code with r²SCAN at 0 K. Any lower form of its own formula is ignored. These energies put the crystal 11 meV per atom above its competing phases of other formulas, which is within the functional's error, so it is taken as level with them, which narrows the chemical potentials' range or fixes them.", "With r²SCAN, VASP also relaxed the defects that come within 0.2 eV of setting a limit in a larger supercell, of 96 atoms whose images lie 14.2 Å apart, and corrected them likewise. That changed their energies by −0.03 eV for interstitial Al (3+), +0.05 eV for As on In (2+), 0.00 eV for As on Al (2+), −0.06 eV for the Al vacancy (3−) and −0.12 eV for the In vacancy (3−). The results include those changes, while the structures and the other defects' energies are the first cell's. The first cell alone gave a p-type limit of −0.26 eV and an n-type limit of −0.11 eV. In our tests, doubling the cell once more moved such defects' pinning levels by 0.03 eV on average, either way, and by 0.16 at most.", "p-type limit: −0.26 eV, counted from the valence-band top into the gap, and so inside the band. Only with the Fermi level there would interstitial Al (3+) and As on In (2+) cost nothing. By HSE06's edges that is too near the edge to tell whether p-type doping is hindered. This is with chemical potentials, counted from the elements at 0 K, of −0.42 eV for In, −0.89 eV for Al and −0.36 eV for As, in equilibrium with solid AlAs from the Materials Project and solid InAs from the Materials Project.", "In that growth, with the Fermi level at the valence-band top, the formation energies, in the order in which the donors would pin it, are 0.78 eV for interstitial Al (3+), 0.52 eV for As on In (2+), 0.75 eV for As on Al (2+), 1.89 eV for interstitial In (3+), 2.14 eV for the As vacancy (3+), 1.81 eV for interstitial Al (2+, spin 1/2), 2.77 eV for interstitial As (3+), 1.09 eV for As on In (+, spin 1/2), 2.30 eV for interstitial In (2+, spin 1/2), 2.43 eV for the As vacancy (2+, spin 1/2), 1.26 eV for As on Al (+, spin 1/2), 2.99 eV for interstitial As (2+, spin 1/2), 2.41 eV for interstitial As (+), 2.46 eV for the As vacancy (+) and 2.79 eV for interstitial In (+). Where a defect costs more at a greater charge, by these energies it never takes that charge with the Fermi level in the gap. Interstitial Al (3+) has 4 As at 2.44 Å.", "n-type limit: −0.09 eV, counted from the conduction-band bottom into the gap, and so inside the band. Only with the Fermi level there would the Al vacancy (3−) cost nothing. By HSE06's edges that is too near the edge to tell whether n-type doping is hindered. This is with chemical potentials, counted from the elements at 0 K, of 0.00 eV for In, −0.47 eV for Al and −0.78 eV for As, in equilibrium with elemental In, solid AlAs from the Materials Project and solid InAs from the Materials Project.", "In that growth, with the Fermi level at the conduction-band bottom, the formation energies, in the order in which the acceptors would pin it, are 0.26 eV for the Al vacancy (3−), 0.49 eV for the In vacancy (3−), 1.15 eV for In on As (2−), 1.26 eV for the Al vacancy (2−, spin 1/2), 2.70 eV for the As vacancy (4−, spin 1/2), 2.16 eV for the As vacancy (3−), 1.45 eV for the In vacancy (2−, spin 1/2), 1.61 eV for Al on As (2−), 2.10 eV for the As vacancy (2−, spin 1/2), 5.67 eV for interstitial As (4−, spin 1/2), 4.68 eV for interstitial As (3−), 1.72 eV for In on As (−, spin 1/2), 2.20 eV for the As vacancy (−), 4.58 eV for interstitial As (2−, spin 1/2), 2.33 eV for Al on As (−, spin 1/2) and 3.11 eV for interstitial As (−). Where a defect costs more at a greater charge, by these energies it never takes that charge with the Fermi level in the gap. Around the Al vacancy (3−), its 4 nearest As (at first 2.47 Å away) move about 0.15 Å inwards.", "In on Al (2−) and In on Al (−) are left out, since each doesn't hold that charge here, and gives electrons to the conduction band or to distant atoms. Whether a defect holds a charge was tested only in PBEsol or r²SCAN, so a state that is left out might be held with the Fermi level between r²SCAN's band edge and HSE06's. The n-type limit lies beyond r²SCAN's own band edge, so such a state could pin the Fermi level sooner. A hole or an electron in a wide orbital that is made of a band's own states is taken to move with that band's edge from r²SCAN to HSE06. The formation energies above include that change, which is 0.08 eV for interstitial As (4−, spin 1/2)."]}, "run_times": {"this_property": ["Our DFT code, r²SCAN single point (8 atoms, 54 k-points): 5 s on 4 vCPUs (AMD EPYC).", "Our DFT code, HSE06 single point (8 atoms, 54 k-points): 14 s on 16 vCPUs (AMD EPYC).", "Our DFT code, r²SCAN single point with band energies (8 atoms, 5×5×5 k-mesh, bands at 4 k-points): 5 s on 4 vCPUs (AMD EPYC).", "Our DFT code, r²SCAN DFPT Γ-point phonons, permittivity and Born charges with their ground state (8 atoms, 5×5×5 k-mesh, further k-points of its own for the field's response): 29 s on 16 vCPUs (AMD EPYC).", "pydefect, finite-size charge corrections, 111 runs: 2 to 3 s each on 4 vCPUs, summing to 4.2 min.", "Its runs, timed or not, include those on the perfect crystal, and any on an element, but not those behind its hull of competing phases."]}}